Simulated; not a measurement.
{"formula": "CuAuSe4", "space_group": "P2_1/m", "property": "point defect", "of": {"defect": "Se vacancy", "site": ["Se", "2e", 0.5676, 0.25, 0.632]}, "method": {"name": "DD-RSH-CAM supercell at one k-point, with the atoms held where r²SCAN left them after a search in PBEsol, and corrected for its size", "program": "VASP 6.6.1, with our DFT code for the band gap and the permittivities, and pydefect 0.10.1 for the correction", "known_error": "Seven anion vacancies' levels were 0.2 eV from measured ones on average."}, "notes": ["The remaining notes are on the crystal's structure and ground state.", "r²SCAN puts Cu's and Ag's filled d levels too high, so such a compound's gap is typically 0.6 to 1.1 eV too narrow, and can close."], "structure": {"cell": {"a": 4.488, "b": 7.453, "c": 8.124, "beta": 93.62}, "sites": [["Cu", "2e", 0.4605, 0.25, 0.3385], ["Au", "2a", 0, 0, 0], ["Se", "2e", 0.5676, 0.25, 0.632], ["Se", "2e", 0.6541, 0.25, 0.0675], ["Se", "4f", 0.1038, 0.4995, 0.3054]], "relaxed_in": "r²SCAN", "starting_structure": "a measured one from the Crystallography Open Database"}, "values": {"host_band_gap_eV": 0.4, "stable_charges": [0], "transition_levels": []}, "ground_state": {"method": "r²SCAN", "program": "our DFT code", "energy_above_hull_meV_per_atom": 0, "magnetic_order": "none"}, "notes_on_the_results": {"notes": ["Charges from +2 to −2 were calculated, in a supercell of 48 atoms whose images lie 11.0 Å apart. There, at one mean-value k-point, away from Γ, VASP relaxed 16 defect structures with PBEsol, and then, with r²SCAN, the best at each charge that the defect held. A relaxation stops, often at its first step in the second functional, once it is predicted to gain under 4 meV more in the first or 8 meV in the second, and that gain is counted. One that runs out of steps may have up to 50 meV left. The size correction (after Kumagai and Oba) uses a static permittivity of 12 to 22 by axis. Of three sites it is on the one that is lowest at a charge of 0, by 0.07 and 0.15 eV in PBEsol. Its other charges were started only there, and on another site its levels may differ.", "VASP then ran DD-RSH-CAM on three of the defect's structures and on the perfect cell, with the atoms held. Those are the states that were stable in r²SCAN or might become so, and the hybrid hasn't tested any other charge. The valence-band top is the perfect cell's highest level, moved by r²SCAN's step from its k-point to the true top, and the gap of 0.4 eV is DD-RSH-CAM's by our DFT code. These values leave out spin–orbit coupling, which widens the ground state's gap by 0.02 eV. DD-RSH-CAM's share of exact exchange falls from 100% at short range to 6% at long range, which is the inverse of the crystal's electronic permittivity, and is half way between at 0.4 Å. Where a band edge is made of d levels whose shell isn't full, DD-RSH-CAM's gap can be far too wide: by 1 to 3 eV in the monoxides from MnO to NiO (Liu et al., 2020, J. Phys.: Condens. Matter 32, 015502). In our tests it is 0.7 eV too wide in TiO₂, whose shell is empty, and in LiCoO₂, whose cobalt has no moment, it is 6.5 eV where HSE06 gives 4.2. In our tests DD-RSH-CAM gives Cu₂O its measured gap, but makes those of CuCl, CuBr and CuI 0.5 to 0.8 eV too wide.", "The defect is neutral at every Fermi level, with no level found in the gap. No positive state was found to be stable in the gap (though +1 misses by under 0.01 eV). No negative state was found to be stable in the gap.", "Counting from the valence-band top, the study from r²SCAN's energies, in HSE06's gap of 0.5 eV, has no level in the gap.", "At a charge of 0, its nearest Cu (at first 2.40 Å away) moves about 0.65 Å outwards, and its 2 nearest Se (at first 2.41 Å away) move by 0.3 to 0.7 Å inwards, and two Se have formed a bond of 2.43 Å."]}, "run_times": {"this_property": ["Our DFT code, r²SCAN DFPT permittivity and Born charges with their ground state (12 atoms, 160 k-points, further k-points of its own for the field's response): 3.2 min on 16 vCPUs (AMD EPYC).", "Our DFT code, RPA@r²SCAN dielectric matrix at one q-point with its ground state (12 atoms, 2 k-points, 1,131 empty bands, 150 eV screening cutoff): 54 s on 16 vCPUs (Intel Xeon).", "Our DFT code, DD-RSH-CAM single point, 2 runs (12 atoms, 54 k-points): 2.1 to 3.3 min each on 16 vCPUs (Intel Xeon).", "Our DFT code, DD-RSH-CAM's screened stand-in single point with band energies (12 atoms, 54 k-points, bands at 8 k-points): 7.2 min on 16 vCPUs (Intel Xeon).", "Our DFT code, r²SCAN single point (12 atoms, 45 k-points): 13 s on 4 vCPUs (Intel Xeon).", "Our DFT code, HSE06 single point with band energies (12 atoms, 54 k-points, bands at 8 k-points): 5.4 min on 16 vCPUs (Intel Xeon).", "Our DFT code, HSE06 single point (12 atoms, 54 k-points): 2.1 min on 16 vCPUs (Intel Xeon).", "Our DFT code, r²SCAN single point with band energies (12 atoms, 72 k-points, bands at 4 k-points): 19 s on 4 vCPUs (Intel Xeon).", "Our DFT code, r²SCAN DFPT Γ-point phonons, permittivity and Born charges with their ground state (12 atoms, 160 k-points, further k-points of its own for the field's response): 6.1 min on 16 vCPUs (AMD EPYC).", "pydefect, finite-size charge corrections, 16 runs: 2 to 3 s each on 4 vCPUs (AMD EPYC), summing to 40 s.", "Its runs, timed or not, include those on the perfect crystal, and the semilocal search for the defect's structures."]}}